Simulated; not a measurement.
{"formula": "La5Mg3", "space_group": "Cmmm", "property": "Bader charges", "method": {"name": "r²SCAN, with Bader's analysis of the density", "program": "our DFT code", "known_error": "In our tests on over 100 crystals, our DFT code's and VASP's mean charges of an element differed by 0.01 e in the median, and by about 0.3 e at most, in perchlorates, where our DFT code's match a calculation with all the electrons."}, "notes": ["Sites are numbered by element in the order of the structure's list, and are given only where an element's atoms differ by 0.05 e or more.", "A Bader charge is not an oxidation state: in a salt it's usually smaller, and in an alloy it also counts how the atoms share the space.", "Our own script averages the atoms' charges, and gives any maximum of the density on a bond between two like atoms of a non-metal or metalloid to those atoms.", "Electrons between the atoms, as in an electride, count as an atom's unless the density has a maximum there."], "caution": "The crystal's structure or ground state is in some doubt; see the notes after the results.", "structure": {"cell": {"a": 8.46, "b": 11.155, "c": 5.638}, "sites": [["La", "2a", 0, 0, 0], ["La", "4e", 0.25, 0.25, 0], ["La", "4h", 0.2787, 0, 0.5], ["Mg", "2b", 0.5, 0, 0], ["Mg", "4j", 0, 0.2339, 0.5]], "relaxed_in": "r²SCAN", "starting_structure": "a calculated one from the Alexandria database"}, "values": {"mean_charges_e": {"La": 0.36, "Mg": -0.6}, "charges_of_unlike_sites_e": {"La1": -0.11, "La2": 0.5, "La3": 0.45}, "mean_basin_volumes_Å3": {"La": 34.8, "Mg": 30.6}}, "ground_state": {"method": "r²SCAN", "program": "our DFT code", "energy_above_hull_meV_per_atom": 63, "magnetic_order": "ferromagnetic", "kind_of_order_is_decided_in_this_method": false}, "notes_on_the_results": {"notes": ["The remaining notes are on the crystal's structure and ground state.", "Another structure of this formula, one from Alexandria in space group P4/mmm, lies 54 meV per atom below the crystal.", "The magnetic order is undecided, since the lowest states are too close to rank with confidence. DFT often gives a metal weak moments that the real one lacks, so this one's may not be real."]}, "run_times": {"this_property": ["Our DFT code, r²SCAN single point with Bader charges (8 atoms, 384 k-points, spin-polarised): 54 s on 16 vCPUs (Intel Xeon)."]}}